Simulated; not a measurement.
{"formula": "Ba3RhN3", "space_group": "P6_3/m", "property": "magnetic moments under pressure", "method": {"name": "r²SCAN, from cells of slightly less and more volume with the shape and atoms relaxed, at 0 K", "program": "dft", "known_error": "In our tests of r²SCAN on three strongly magnetic metals, the net moment's fall with pressure was within 12% of the measured one in two of them, but three times too small in YFe₂, and in 29 crystals whose d ln m/d ln V was 1 or more, another meta-GGA found no magnetic order in half, and typically differed by a factor of two in the rest."}, "notes": ["The remaining notes are on the crystal's structure and ground state.", "r²SCAN can give a metal moments that are too large, or that the real one lacks, and can choose the wrong order."], "caution": "Some of these results are doubtful; see the notes after them.", "structure": {"cell": {"a": 8.077, "c": 5.601}, "sites": [["Ba", "6h", 0.3648, 0.0977, 0.25], ["Rh", "2c", "1/3", "2/3", 0.25], ["N", "6h", 0.1141, 0.6897, 0.25]], "relaxed_in": "r²SCAN", "starting_structure": "a calculated one from the Open Quantum Materials Database"}, "values": {"log_moment_slope_with_log_volume": 1.54, "hydrostatic_bulk_modulus_GPa": 53.9}, "ground_state": {"method": "r²SCAN", "program": "dft", "energy_above_hull_meV_per_atom": 82, "magnetic_order": "ferrimagnetic", "kind_of_order_is_decided_in_this_method": false}, "notes_on_the_results": {"notes": ["With 2% less and more volume (steps of 0.02 in ln V), and the shape and atoms relaxed, in the same magnetic order, the pressure changes by +1.15 and −1.00 GPa, which is a bulk modulus of 53.9 GPa. Each 1% of volume changes a by 0.38% and c by 0.25%.", "The integral of the spin density's size, which is 0.16 μB per atom, changes by −3.27% when squeezed and by +2.90% when stretched, so d ln m/d ln V is 1.54. The net moment changes by +0.010 and −0.009 μB per formula unit.", "Its elastic constants didn't settle whether the structure is mechanically stable, and these results are for it with its symmetry kept.", "The remaining notes are on the crystal's structure and ground state.", "The magnetic order is undecided, since the lowest states are too close to rank with confidence."]}, "run_times": {"this_property": ["r²SCAN relaxation in a fixed cell, 7 runs (14 atoms, 324 k-points, spin-polarised): from 35 s (4 steps) to 2.8 min (5 steps) on 16 vCPUs, summing to 8.6 min."]}}